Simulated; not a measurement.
{"formula": "VNi3", "space_group": "I4/mmm", "property": "lattice thermal conductivity", "of": {"temperature_K": 600}, "method": {"name": "the phonons' Boltzmann equation with three-phonon, four-phonon and isotope scattering but none by electrons, and wave-like tunnelling between branches, on forces from r²SCAN", "program": "The DFT code, phono3py 4.13 and FourPhonon 1.3, with our own scripts for the force constants", "known_error": "In our test on six metals, against the lattice's part in published calculations that have the electrons' scattering, three came within 15% and three were about 2 to 4 times too high, and four carbides and nitrides that we checked for their high values were 4 to 9 times too high."}, "notes": ["The conductivity is a mean over directions, for the perfect lattice as it is at 0 K, whether or not that survives to this temperature.", "The force constants were fitted to the forces in 96 randomly displaced supercells, without the long-range forces of Born charges, which need a gap.", "In r²SCAN the crystal has no gap, or one of under 0.1 eV. Heat that electrons carry, which is most of a good metal's, is left out, and so is their scattering of phonons. In our test, InAs, InSb and black phosphorus, whose calculated gaps are under 0.1 eV, came within 13% of their measured conductivities. Cu, TiC and θ-TaN came within 15% of the lattice's part in published calculations that have that scattering, but W was 4 times as high. Al was about 2 to 3.5 times as high as published even without it.", "The strongest bonds set the cubic forces' share, which says little of a loosely held atom.", "The carriers' medians are weighted by the heat that each mode carries, and that of the free path needn't be the product of the other two. These medians follow whichever modes still carry the heat, so more scattering can raise them.", "Branches are counted from the lowest at each wavevector.", "The phonons' mesh has 4,046 wavevectors, and a listed mode's share of the heat is that of all its equivalent wavevectors together. The modes nearest Γ also stand for the longer waves that the mesh misses, so their shares, and those of the lowest frequencies, depend on the mesh. The four-phonon rates are sampled at random, so the lifetime and share of a mode that is scattered mostly that way can be far off.", "Tunnelling between branches is in the conductivity, and is left out of the shares of the heat and of the medians. Tunnelling isn't calculated again for any figure in grains, with one isotope or without four-phonon scattering.", "The grains' walls are taken to scatter every phonon.", "The heat capacity and the diffusivity too are the vibrations' alone.", "The supercells' electrons are smeared by 0.2 eV, which weakens any anomaly that comes from the Fermi surface.", "Wavevectors q are in the reciprocal axes of the conventional cell."], "values": {"conductivity_W_per_m_K": 11, "conductivity_by_axis_W_per_m_K": {"a": 12, "b": 12, "c": 9.8}, "isotopically_pure_conductivity_W_per_m_K": 12, "conductivity_in_100_nm_grains_W_per_m_K": 9.5, "lattice_thermal_diffusivity_mm2_per_s": 2.9, "isochoric_heat_capacity_MJ_per_m3_K": 3.73, "heat_carriers": {"median_free_path_nm": 8.2, "median_speed_km_per_s": 2.7, "median_lifetime_ps": 3.4, "percent_of_heat_capacity_that_carries_half_the_heat": 8.1}, "frequency_below_which_heat_is_carried_cm-1": {"50%": 152, "90%": 227}, "percent_of_heat_by_frequency_cm-1": {"0 to 25": 1, "25 to 50": 8, "50 to 75": 8, "75 to 100": 8, "100 to 125": 11, "125 to 150": 14, "150 to 175": 12, "175 to 200": 16, "200 to 225": 13, "225 to 250": 7, "over 250": 4}, "percent_of_heat_by_branch": {"1": 18, "2": 19, "3": 25, "4": 6, "5": 8, "6": 7, "7 to 12": 17}, "modes_that_carry_the_most_heat": [{"branch": 3, "at": "q = (1/17, 0, 0)", "equivalent_wavevectors": 4, "frequency_cm-1": 34, "speed_km_per_s": 6.0, "lifetime_ps": 42, "percent_of_heat": 2.4}, {"branch": 3, "at": "q = (0, 0, 1/7)", "equivalent_wavevectors": 2, "frequency_cm-1": 42, "speed_km_per_s": 6.2, "lifetime_ps": 30, "percent_of_heat": 1.2}, {"branch": 3, "at": "q = (1/17, 0, 1/7)", "equivalent_wavevectors": 8, "frequency_cm-1": 59, "speed_km_per_s": 6.6, "lifetime_ps": 7.8, "percent_of_heat": 1.0}, {"branch": 3, "at": "q = (2/17, 1/17, 1/7)", "equivalent_wavevectors": 16, "frequency_cm-1": 96, "speed_km_per_s": 6.5, "lifetime_ps": 4.0, "percent_of_heat": 0.8}, {"branch": 3, "at": "q = (1/17, 1/17, 0)", "equivalent_wavevectors": 4, "frequency_cm-1": 55, "speed_km_per_s": 6.7, "lifetime_ps": 12, "percent_of_heat": 0.8}, {"branch": 3, "at": "q = (1/17, 1/17, 1/7)", "equivalent_wavevectors": 8, "frequency_cm-1": 73, "speed_km_per_s": 6.8, "lifetime_ps": 5.8, "percent_of_heat": 0.7}, {"branch": 2, "at": "q = (1/17, 0, 0)", "equivalent_wavevectors": 4, "frequency_cm-1": 24, "speed_km_per_s": 4.2, "lifetime_ps": 26, "percent_of_heat": 0.7}, {"branch": 3, "at": "q = (2/17, 0, 0)", "equivalent_wavevectors": 4, "frequency_cm-1": 67, "speed_km_per_s": 5.8, "lifetime_ps": 16, "percent_of_heat": 0.6}], "heat_capacity_weighted_anharmonic_linewidth_percent_of_frequency": 1.2, "cubic_forces_at_classical_thermal_displacements_percent_of_harmonic": 20, "four_phonon_percent_of_heat_carrying_phonons_scattering": 24, "tunnelling_percent_of_conductivity": 3}, "structure": {"cell": {"a": 3.49, "c": 7.131}, "sites": [["V", "2a", 0, 0, 0], ["Ni", "2b", 0, 0, 0.5], ["Ni", "4d", 0, 0.5, 0.25]], "relaxed_in": "r²SCAN", "starting_structure": "a measured one from the Crystallography Open Database"}, "ground_state": {"method": "r²SCAN", "program": "dft", "energy_above_hull_meV_per_atom": 0, "magnetic_order": "none"}, "notes_on_the_results": {"notes": ["The conductivity would be 49% higher without four-phonon scattering, and 5% lower in the relaxation-time approximation. The rise without four-phonon scattering is more than those collisions' share suggests, partly since it rests on modes with little other scattering, which are sampled coarsely.", "Our own correction for the longest sound waves, which phono3py's mesh samples poorly, gives 4% of the conductivity.", "A separate calculation of its harmonic spectrum, by frozen waves, found no imaginary mode at its own wavevectors."]}, "run_times": {"this_property": ["Drawing of randomly displaced supercells: 1 s on 4 vCPUs (AMD EPYC).", "r²SCAN single point, 88 runs: from 13 s (20 atoms, 72 k-points) to 4.4 min (32 atoms, 144 k-points) on 16 vCPUs, summing to 77 min.", "r²SCAN single point, 12 runs (16 atoms): from 29 s (80 k-points) to 49 s (108 k-points) on 4 vCPUs (AMD EPYC), summing to 8.4 min.", "phono3py and FourPhonon, phonon Boltzmann transport with three-phonon scattering and randomly sampled four-phonon processes, after a fit of force constants to given forces (4 atoms, 4,046 three-phonon q-points): 3.4 min on 16 vCPUs (AMD EPYC).", "Together these used 22 vCPU-hours."]}}